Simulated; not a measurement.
{"material": "monolayer MoS₂ on Ag(111)", "family": "contacts to monolayer semiconductors", "design": {"channel": "MoS2", "contact": "Ag", "face": null}, "system": "monolayer MoS₂ on Ag(111)", "channel": "MoS₂", "contact": "Ag", "contact_structure": "fcc", "contact_face": "(111)", "method": "One unstrained sheet on a slab of the contact, relaxed in r²SCAN+rVV10 by our DFT code, with 0.1 eV of Gaussian smearing, from a structure that the learned potential PET-MAD had chosen and relaxed. The free sheet's HSE06 band edges, with spin–orbit shifts from r²SCAN in VASP, are placed by the electrostatic potential at the sheet's innermost atoms. The values are the cells' weighted mean.", "check_against_measurements": {"summary": "Against published spectra of 18 monolayers on clean conductors (such as those of Bruix et al.), hole barriers were 0.20 eV off (root mean square, and 0.64 at worst), and the change from one channel to another 0.13 eV off, while three monolayer transistors' electron barriers (Xing et al. and Liu et al.) were 0.16 to 0.63 eV under the calculated ones. The change from one contact to another is much less sure: in those spectra it was 0.23 eV off, no better than predicting no change (0.20), and in devices, mostly of thicker flakes that were calculated as one sheet, it was 0.34 eV off against 0.42, a gain that rests on one laboratory's series, with only 5 of 14 large calculated changes measured at half their size or more. One more measured contact gave no result, as its relaxation didn't settle. A later comparison, with one spectrum each of MoSSe, WSSe, PtTe₂, phosphorene, arsenene and PbI₂ (such as that of Sakano et al.), was worse: their hole barriers were 0.38 eV off (0.73 for phosphorene), and a change of channel 0.41 eV, against 0.73 for predicting none. Beyond those, only the dichalcogenides of Mo and W, PtSe₂, InSe and GaSe were compared. The other properties, the metallic compounds and most of the other contacts weren't.", "properties": {"electron barrier": {"bar": "missed, with an error of 0.23 eV in a change of contact in spectra, against 0.20 for predicting no change, though it met the bar in devices and, over all the spectra, for a change of channel", "least_change_taken_as_resolved": "0.45 eV"}, "hole barrier": {"bar": "missed, with an error of 0.23 eV in a change of contact in spectra, against 0.20 for predicting no change, though it met the bar in devices and, over all the spectra, for a change of channel", "least_change_taken_as_resolved": "0.45 eV"}}, "failed": {"a barrier's change between two contacts, against spectra": "an error in a change of 0.23 eV, against a bar of 0.40 and 0.20 for predicting no change, though it beat that against devices"}}, "limits": "This is an ideal, clean and static contact to an undoped sheet, unlike a metal that is evaporated straight onto one. The free sheet's edges are moved rigidly, which leaves out the contact's screening of the gap and the mixing of their states. Barriers read from transistors can be far lower. Only pure Fe, Co and Ni have spin, and no charge density wave is looked for, though a contact's free top layer can relax into one. The sheet can shift one thin slab's work function by up to about 0.3 eV.", "caution": "Some of these results are doubtful; see the notes after them.", "definitions": "The electron barrier is the sheet's conduction edge less the Fermi level, and the hole barrier the Fermi level less its valence edge. The spacing is between the two facing planes of atoms. The work of separation parts the two without letting either relax.", "free_sheet": {"structure": "2H", "lattice_A": [3.172, 3.172], "ionisation_energy_eV": 6.305, "electron_affinity_eV": 4.228}, "values": {"electron_barrier_eV": 0.312, "hole_barrier_eV": 1.765, "work_function_of_slab_underside_eV": 4.542, "vacuum_level_change_on_adding_sheet_eV": 0.009, "rigid_work_of_separation_J_per_m2": 0.724, "spacing_between_outer_planes_A": 2.666}, "cells": [{"contact_thickness": "4 planes", "contact_strains": [-0.008, -0.008], "area_A2": 113.3, "weight": 0.5, "values": {"electron_barrier_eV": 0.31, "hole_barrier_eV": 1.768, "work_function_of_slab_underside_eV": 4.591, "vacuum_level_change_on_adding_sheet_eV": -0.046, "rigid_work_of_separation_J_per_m2": 0.681, "spacing_between_outer_planes_A": 2.674}, "largest_force_eV_per_A": 0.004, "structure_from_learned_potential": {"cell_A": [[-3.172, 10.989, 0.0], [-7.931, -8.242, 0.0], [0.0, 0.0, 27.076]], "symbols": ["Mo", "S", "S", "Mo", "S", "S", "Mo", "S", "S", "Mo", "S", "S", "Mo", "S", "S", "Mo", "S", "S", "Mo", "S", "S", "Mo", "S", "S", "Mo", "S", "S", "Mo", "S", "S", "Mo", "S", "S", "Mo", "S", "S", "Mo", "S", "S", "Ag", "Ag", "Ag", "Ag", "Ag", "Ag", "Ag", "Ag", "Ag", "Ag", "Ag", "Ag", "Ag", "Ag", "Ag", "Ag", "Ag", "Ag", "Ag", "Ag", "Ag", "Ag", "Ag", "Ag", "Ag", "Ag", "Ag", "Ag", "Ag", "Ag", "Ag", "Ag", "Ag", "Ag", "Ag", "Ag", "Ag", "Ag", "Ag", "Ag", "Ag", "Ag", "Ag", "Ag", "Ag", "Ag", "Ag", "Ag", "Ag", "Ag", "Ag", "Ag", "Ag", "Ag", "Ag", "Ag", "Ag", "Ag", "Ag", "Ag", "Ag", "Ag", "Ag", "Ag"], "positions_A": [[-13.386, -0.476, 18.512], [-13.381, 1.359, 20.07], [-13.376, 1.354, 16.948], [-14.966, 2.275, 18.509], [-14.972, 4.108, 20.07], [-14.964, 4.102, 16.945], [-16.56, 5.018, 18.506], [-16.564, 6.851, 20.07], [-16.571, 6.85, 16.947], [-11.794, 2.277, 18.506], [-11.8, 4.109, 20.071], [-11.794, 4.116, 16.944], [-13.385, 5.024, 18.506], [-13.389, 6.857, 20.071], [-13.393, 6.858, 16.946], [-14.978, 7.766, 18.508], [-14.972, 9.599, 20.07], [-14.981, 9.595, 16.946], [-10.217, 5.029, 18.509], [-10.217, 6.861, 20.071], [-10.212, 6.871, 16.949], [-11.804, 7.777, 18.507], [-11.801, 9.607, 20.07], [-11.801, 9.607, 16.942], [-13.387, 10.517, 18.505], [-13.385, 12.348, 20.069], [-13.384, 12.35, 16.942], [-7.048, 5.023, 18.512], [-7.043, 6.855, 20.076], [-7.045, 6.856, 16.954], [-8.626, 7.775, 18.514], [-8.626, 9.607, 20.071], [-8.617, 9.604, 16.949], [-10.214, 10.52, 18.506], [-10.217, 12.35, 20.07], [-10.212, 12.348, 16.943], [-11.802, 13.264, 18.504], [-11.806, 15.097, 20.07], [-11.804, 15.107, 16.947], [-2.381, 8.263, 14.156], [-4.346, 6.212, 14.159], [-1.582, 5.489, 14.153], [-6.307, 4.13, 14.16], [-3.552, 3.447, 14.156], [-0.788, 2.723, 14.158], [-8.308, 2.055, 14.154], [-5.558, 1.372, 14.154], [-2.802, 0.696, 14.161], [-0.003, 0.004, 14.154], [-7.55, -0.707, 14.157], [-4.788, -1.383, 14.16], [-2.001, -2.034, 14.16], [-6.745, -3.47, 14.161], [-3.957, -4.121, 14.164], [-5.92, -6.204, 14.161], [-9.913, 1.603, 11.79], [-3.965, 7.784, 11.79], [-9.12, -1.145, 11.79], [-5.948, 5.724, 11.79], [-3.172, 5.037, 11.79], [-8.327, -3.892, 11.79], [-7.931, 3.663, 11.79], [-5.155, 2.976, 11.79], [-2.379, 2.289, 11.79], [-7.534, -6.639, 11.79], [-7.138, 0.916, 11.79], [-4.362, 0.229, 11.79], [-1.586, -0.458, 11.79], [-6.345, -1.832, 11.79], [-3.569, -2.518, 11.79], [-5.552, -4.579, 11.79], [-9.517, 3.205, 9.403], [-3.569, 9.387, 9.403], [-8.724, 0.458, 9.403], [-5.552, 7.326, 9.403], [-2.776, 6.639, 9.403], [-7.931, -2.289, 9.403], [-7.534, 5.266, 9.403], [-4.758, 4.579, 9.403], [-1.983, 3.892, 9.403], [-7.138, -5.037, 9.403], [-6.741, 2.518, 9.403], [-3.965, 1.832, 9.403], [-1.19, 1.145, 9.403], [-5.948, -0.229, 9.403], [-3.172, -0.916, 9.403], [-5.155, -2.976, 9.403], [-5.948, -6.181, 7.0], [0.0, 0.0, 7.0], [-8.327, 2.06, 7.0], [-1.983, -2.06, 7.0], [-2.379, 8.242, 7.0], [-7.534, -0.687, 7.0], [-3.965, -4.121, 7.0], [-4.362, 6.181, 7.0], [-1.586, 5.495, 7.0], [-6.741, -3.434, 7.0], [-6.345, 4.121, 7.0], [-3.569, 3.434, 7.0], [-0.793, 2.747, 7.0], [-5.552, 1.374, 7.0], [-2.776, 0.687, 7.0], [-4.758, -1.374, 7.0]]}, "structure_after_dft": {"cell_A": [[-3.172, 10.989, 0.0], [-7.931, -8.242, 0.0], [0.0, 0.0, 27.076]], "symbols": ["Mo", "S", "S", "Mo", "S", "S", "Mo", "S", "S", "Mo", "S", "S", "Mo", "S", "S", "Mo", "S", "S", "Mo", "S", "S", "Mo", "S", "S", "Mo", "S", "S", "Mo", "S", "S", "Mo", "S", "S", "Mo", "S", "S", "Mo", "S", "S", "Ag", "Ag", "Ag", "Ag", "Ag", "Ag", "Ag", "Ag", "Ag", "Ag", "Ag", "Ag", "Ag", "Ag", "Ag", "Ag", "Ag", "Ag", "Ag", "Ag", "Ag", "Ag", "Ag", "Ag", "Ag", "Ag", "Ag", "Ag", "Ag", "Ag", "Ag", "Ag", "Ag", "Ag", "Ag", "Ag", "Ag", "Ag", "Ag", "Ag", "Ag", "Ag", "Ag", "Ag", "Ag", "Ag", "Ag", "Ag", "Ag", "Ag", "Ag", "Ag", "Ag", "Ag", "Ag", "Ag", "Ag", "Ag", "Ag", "Ag", "Ag", "Ag", "Ag", "Ag"], "positions_A": [[-13.384, -0.478, 18.412], [-13.378, 1.358, 19.964], [-13.377, 1.348, 16.841], [-14.962, 2.277, 18.41], [-14.972, 4.11, 19.963], [-14.959, 4.102, 16.835], [-16.558, 5.022, 18.403], [-16.564, 6.85, 19.963], [-16.573, 6.852, 16.839], [-11.797, 2.276, 18.402], [-11.8, 4.106, 19.962], [-11.799, 4.119, 16.834], [-13.385, 5.025, 18.408], [-13.385, 6.856, 19.963], [-13.394, 6.853, 16.834], [-14.977, 7.763, 18.408], [-14.965, 9.597, 19.961], [-14.986, 9.584, 16.838], [-10.22, 5.033, 18.408], [-10.217, 6.862, 19.964], [-10.211, 6.874, 16.841], [-11.802, 7.776, 18.405], [-11.796, 9.609, 19.954], [-11.795, 9.601, 16.829], [-13.386, 10.513, 18.396], [-13.383, 12.345, 19.952], [-13.391, 12.347, 16.827], [-7.05, 5.024, 18.411], [-7.042, 6.854, 19.969], [-7.045, 6.856, 16.85], [-8.625, 7.778, 18.414], [-8.625, 9.613, 19.962], [-8.606, 9.603, 16.841], [-10.208, 10.523, 18.397], [-10.219, 12.353, 19.952], [-10.208, 12.354, 16.828], [-11.804, 13.268, 18.394], [-11.81, 15.094, 19.959], [-11.812, 15.117, 16.837], [-2.389, 8.28, 14.149], [-4.348, 6.226, 14.173], [-1.6, 5.493, 14.152], [-6.293, 4.121, 14.17], [-3.554, 3.442, 14.155], [-0.79, 2.729, 14.156], [-8.298, 2.049, 14.145], [-5.556, 1.356, 14.152], [-2.799, 0.699, 14.159], [0.009, 0.018, 14.151], [-7.568, -0.715, 14.152], [-4.803, -1.389, 14.176], [-2.006, -2.015, 14.175], [-6.758, -3.479, 14.174], [-3.956, -4.12, 14.181], [-5.906, -6.21, 14.172], [-9.913, 1.603, 11.826], [-3.965, 7.784, 11.826], [-9.12, -1.145, 11.826], [-5.948, 5.724, 11.826], [-3.172, 5.037, 11.826], [-8.327, -3.892, 11.826], [-7.931, 3.663, 11.826], [-5.155, 2.976, 11.826], [-2.379, 2.289, 11.826], [-7.534, -6.639, 11.826], [-7.138, 0.916, 11.826], [-4.362, 0.229, 11.826], [-1.586, -0.458, 11.826], [-6.345, -1.832, 11.826], [-3.569, -2.518, 11.826], [-5.552, -4.579, 11.826], [-9.517, 3.205, 9.49], [-3.569, 9.387, 9.49], [-8.724, 0.458, 9.49], [-5.552, 7.326, 9.49], [-2.776, 6.639, 9.49], [-7.931, -2.289, 9.49], [-7.534, 5.266, 9.49], [-4.758, 4.579, 9.49], [-1.983, 3.892, 9.49], [-7.138, -5.037, 9.49], [-6.741, 2.518, 9.49], [-3.965, 1.832, 9.49], [-1.19, 1.145, 9.49], [-5.948, -0.229, 9.49], [-3.172, -0.916, 9.49], [-5.155, -2.976, 9.49], [-5.948, -6.181, 7.132], [0.0, 0.0, 7.132], [-8.327, 2.06, 7.132], [-1.983, -2.06, 7.132], [-2.379, 8.242, 7.132], [-7.534, -0.687, 7.132], [-3.965, -4.121, 7.132], [-4.362, 6.181, 7.132], [-1.586, 5.495, 7.132], [-6.741, -3.434, 7.132], [-6.345, 4.121, 7.132], [-3.569, 3.434, 7.132], [-0.793, 2.747, 7.132], [-5.552, 1.374, 7.132], [-2.776, 0.687, 7.132], [-4.758, -1.374, 7.132]]}}, {"contact_thickness": "5 planes", "contact_strains": [-0.008, -0.008], "area_A2": 113.3, "weight": 0.5, "values": {"electron_barrier_eV": 0.315, "hole_barrier_eV": 1.763, "work_function_of_slab_underside_eV": 4.493, "vacuum_level_change_on_adding_sheet_eV": 0.064, "rigid_work_of_separation_J_per_m2": 0.766, "spacing_between_outer_planes_A": 2.658}, "largest_force_eV_per_A": 0.007, "structure_from_learned_potential": {"cell_A": [[-3.172, 10.989, 0.0], [-7.931, -8.242, 0.0], [0.0, 0.0, 29.489]], "symbols": ["Mo", "S", "S", "Mo", "S", "S", "Mo", "S", "S", "Mo", "S", "S", "Mo", "S", "S", "Mo", "S", "S", "Mo", "S", "S", "Mo", "S", "S", "Mo", "S", "S", "Mo", "S", "S", "Mo", "S", "S", "Mo", "S", "S", "Mo", "S", "S", "Ag", "Ag", "Ag", "Ag", "Ag", "Ag", "Ag", "Ag", "Ag", "Ag", "Ag", "Ag", "Ag", "Ag", "Ag", "Ag", "Ag", "Ag", "Ag", "Ag", "Ag", "Ag", "Ag", "Ag", "Ag", "Ag", "Ag", "Ag", "Ag", "Ag", "Ag", "Ag", "Ag", "Ag", "Ag", "Ag", "Ag", "Ag", "Ag", "Ag", "Ag", "Ag", "Ag", "Ag", "Ag", "Ag", "Ag", "Ag", "Ag", "Ag", "Ag", "Ag", "Ag", "Ag", "Ag", "Ag", "Ag", "Ag", "Ag", "Ag", "Ag", "Ag", "Ag", "Ag", "Ag", "Ag", "Ag", "Ag", "Ag", "Ag", "Ag", "Ag", "Ag", "Ag", "Ag", "Ag", "Ag", "Ag", "Ag", "Ag"], "positions_A": [[-13.392, -0.474, 20.925], [-13.388, 1.36, 22.483], [-13.382, 1.355, 19.36], [-14.973, 2.276, 20.921], [-14.978, 4.109, 22.483], [-14.97, 4.103, 19.357], [-16.566, 5.02, 20.918], [-16.569, 6.853, 22.483], [-16.576, 6.851, 19.358], [-11.801, 2.277, 20.918], [-11.806, 4.109, 22.483], [-11.8, 4.117, 19.356], [-13.392, 5.025, 20.918], [-13.395, 6.858, 22.483], [-13.398, 6.858, 19.357], [-14.984, 7.767, 20.92], [-14.978, 9.601, 22.482], [-14.986, 9.596, 19.358], [-10.222, 5.029, 20.921], [-10.223, 6.861, 22.484], [-10.218, 6.871, 19.361], [-11.81, 7.777, 20.92], [-11.807, 9.607, 22.482], [-11.807, 9.607, 19.354], [-13.392, 10.518, 20.917], [-13.391, 12.349, 22.482], [-13.39, 12.351, 19.354], [-7.053, 5.024, 20.925], [-7.049, 6.856, 22.489], [-7.05, 6.858, 19.366], [-8.633, 7.775, 20.926], [-8.633, 9.608, 22.484], [-8.623, 9.604, 19.36], [-10.22, 10.521, 20.919], [-10.223, 12.351, 22.482], [-10.218, 12.349, 19.354], [-11.808, 13.265, 20.917], [-11.811, 15.097, 22.483], [-11.81, 15.108, 19.358], [-2.381, 8.263, 16.565], [-4.347, 6.212, 16.568], [-1.583, 5.489, 16.563], [-6.308, 4.13, 16.569], [-3.552, 3.447, 16.565], [-0.788, 2.724, 16.567], [-8.309, 2.056, 16.563], [-5.557, 1.372, 16.564], [-2.802, 0.696, 16.569], [-0.002, 0.005, 16.563], [-7.55, -0.706, 16.566], [-4.787, -1.383, 16.569], [-2.001, -2.035, 16.569], [-6.745, -3.47, 16.57], [-3.957, -4.12, 16.573], [-5.92, -6.203, 16.569], [-9.913, 1.603, 14.194], [-3.965, 7.784, 14.194], [-9.12, -1.145, 14.194], [-5.948, 5.724, 14.194], [-3.172, 5.037, 14.194], [-8.327, -3.892, 14.194], [-7.931, 3.663, 14.194], [-5.155, 2.976, 14.194], [-2.379, 2.289, 14.194], [-7.534, -6.639, 14.194], [-7.138, 0.916, 14.194], [-4.362, 0.229, 14.194], [-1.586, -0.458, 14.194], [-6.345, -1.832, 14.194], [-3.569, -2.518, 14.194], [-5.552, -4.579, 14.194], [-9.517, 3.205, 11.802], [-3.569, 9.387, 11.802], [-8.724, 0.458, 11.802], [-5.552, 7.326, 11.802], [-2.776, 6.639, 11.802], [-7.931, -2.289, 11.802], [-7.534, 5.266, 11.802], [-4.758, 4.579, 11.802], [-1.983, 3.892, 11.802], [-7.138, -5.037, 11.802], [-6.741, 2.518, 11.802], [-3.965, 1.832, 11.802], [-1.19, 1.145, 11.802], [-5.948, -0.229, 11.802], [-3.172, -0.916, 11.802], [-5.155, -2.976, 11.802], [-5.948, -6.181, 9.404], [0.0, 0.0, 9.404], [-8.327, 2.06, 9.404], [-1.983, -2.06, 9.404], [-2.379, 8.242, 9.404], [-7.534, -0.687, 9.404], [-3.965, -4.121, 9.404], [-4.362, 6.181, 9.404], [-1.586, 5.495, 9.404], [-6.741, -3.434, 9.404], [-6.345, 4.121, 9.404], [-3.569, 3.434, 9.404], [-0.793, 2.747, 9.404], [-5.552, 1.374, 9.404], [-2.776, 0.687, 9.404], [-4.758, -1.374, 9.404], [-5.552, -4.579, 7.0], [-7.534, -6.639, 7.0], [-7.931, 3.663, 7.0], [-1.586, -0.458, 7.0], [-9.913, 1.603, 7.0], [-7.138, 0.916, 7.0], [-3.569, -2.518, 7.0], [-3.965, 7.784, 7.0], [-9.12, -1.145, 7.0], [-6.345, -1.832, 7.0], [-5.948, 5.724, 7.0], [-3.172, 5.037, 7.0], [-8.327, -3.892, 7.0], [-5.155, 2.976, 7.0], [-2.379, 2.289, 7.0], [-4.362, 0.229, 7.0]]}, "structure_after_dft": {"cell_A": [[-3.172, 10.989, 0.0], [-7.931, -8.242, 0.0], [0.0, 0.0, 29.489]], "symbols": ["Mo", "S", "S", "Mo", "S", "S", "Mo", "S", "S", "Mo", "S", "S", "Mo", "S", "S", "Mo", "S", "S", "Mo", "S", "S", "Mo", "S", "S", "Mo", "S", "S", "Mo", "S", "S", "Mo", "S", "S", "Mo", "S", "S", "Mo", "S", "S", "Ag", "Ag", "Ag", "Ag", "Ag", "Ag", "Ag", "Ag", "Ag", "Ag", "Ag", "Ag", "Ag", "Ag", "Ag", "Ag", "Ag", "Ag", "Ag", "Ag", "Ag", "Ag", "Ag", "Ag", "Ag", "Ag", "Ag", "Ag", "Ag", "Ag", "Ag", "Ag", "Ag", "Ag", "Ag", "Ag", "Ag", "Ag", "Ag", "Ag", "Ag", "Ag", "Ag", "Ag", "Ag", "Ag", "Ag", "Ag", "Ag", "Ag", "Ag", "Ag", "Ag", "Ag", "Ag", "Ag", "Ag", "Ag", "Ag", "Ag", "Ag", "Ag", "Ag", "Ag", "Ag", "Ag", "Ag", "Ag", "Ag", "Ag", "Ag", "Ag", "Ag", "Ag", "Ag", "Ag", "Ag", "Ag", "Ag", "Ag"], "positions_A": [[-13.39, -0.475, 20.804], [-13.384, 1.361, 22.358], [-13.384, 1.351, 19.233], [-14.969, 2.279, 20.802], [-14.977, 4.112, 22.356], [-14.966, 4.105, 19.225], [-16.563, 5.025, 20.795], [-16.568, 6.852, 22.357], [-16.576, 6.854, 19.23], [-11.803, 2.277, 20.795], [-11.805, 4.108, 22.355], [-11.805, 4.12, 19.224], [-13.39, 5.026, 20.8], [-13.39, 6.858, 22.356], [-13.398, 6.855, 19.224], [-14.981, 7.766, 20.8], [-14.971, 9.6, 22.355], [-14.99, 9.588, 19.23], [-10.224, 5.032, 20.8], [-10.222, 6.863, 22.358], [-10.216, 6.873, 19.233], [-11.806, 7.776, 20.797], [-11.802, 9.61, 22.348], [-11.801, 9.602, 19.22], [-13.391, 10.515, 20.789], [-13.388, 12.348, 22.346], [-13.396, 12.349, 19.218], [-7.053, 5.026, 20.803], [-7.047, 6.856, 22.363], [-7.05, 6.858, 19.242], [-8.63, 7.778, 20.806], [-8.632, 9.613, 22.356], [-8.613, 9.604, 19.233], [-10.214, 10.524, 20.79], [-10.223, 12.354, 22.346], [-10.213, 12.355, 19.219], [-11.809, 13.269, 20.787], [-11.813, 15.095, 22.353], [-11.815, 15.117, 19.229], [-2.39, 8.28, 16.556], [-4.35, 6.227, 16.579], [-1.602, 5.494, 16.561], [-6.293, 4.121, 16.577], [-3.554, 3.442, 16.564], [-0.789, 2.729, 16.566], [-8.297, 2.049, 16.552], [-5.556, 1.355, 16.56], [-2.799, 0.699, 16.568], [0.01, 0.019, 16.559], [-7.568, -0.716, 16.558], [-4.803, -1.391, 16.581], [-2.007, -2.014, 16.58], [-6.759, -3.479, 16.58], [-3.957, -4.12, 16.585], [-5.904, -6.209, 16.578], [-9.913, 1.603, 14.21], [-3.965, 7.784, 14.21], [-9.12, -1.145, 14.21], [-5.948, 5.724, 14.21], [-3.172, 5.037, 14.21], [-8.327, -3.892, 14.21], [-7.931, 3.663, 14.21], [-5.155, 2.976, 14.21], [-2.379, 2.289, 14.21], [-7.534, -6.639, 14.21], [-7.138, 0.916, 14.21], [-4.362, 0.229, 14.21], [-1.586, -0.458, 14.21], [-6.345, -1.832, 14.21], [-3.569, -2.518, 14.21], [-5.552, -4.579, 14.21], [-9.517, 3.205, 11.862], [-3.569, 9.387, 11.862], [-8.724, 0.458, 11.862], [-5.552, 7.326, 11.862], [-2.776, 6.639, 11.862], [-7.931, -2.289, 11.862], [-7.534, 5.266, 11.862], [-4.758, 4.579, 11.862], [-1.983, 3.892, 11.862], [-7.138, -5.037, 11.862], [-6.741, 2.518, 11.862], [-3.965, 1.832, 11.862], [-1.19, 1.145, 11.862], [-5.948, -0.229, 11.862], [-3.172, -0.916, 11.862], [-5.155, -2.976, 11.862], [-5.948, -6.181, 9.511], [0.0, 0.0, 9.511], [-8.327, 2.06, 9.511], [-1.983, -2.06, 9.511], [-2.379, 8.242, 9.511], [-7.534, -0.687, 9.511], [-3.965, -4.121, 9.511], [-4.362, 6.181, 9.511], [-1.586, 5.495, 9.511], [-6.741, -3.434, 9.511], [-6.345, 4.121, 9.511], [-3.569, 3.434, 9.511], [-0.793, 2.747, 9.511], [-5.552, 1.374, 9.511], [-2.776, 0.687, 9.511], [-4.758, -1.374, 9.511], [-5.552, -4.579, 7.133], [-7.534, -6.639, 7.133], [-7.931, 3.663, 7.133], [-1.586, -0.458, 7.133], [-9.913, 1.603, 7.133], [-7.138, 0.916, 7.133], [-3.569, -2.518, 7.133], [-3.965, 7.784, 7.133], [-9.12, -1.145, 7.133], [-6.345, -1.832, 7.133], [-5.948, 5.724, 7.133], [-3.172, 5.037, 7.133], [-8.327, -3.892, 7.133], [-5.155, 2.976, 7.133], [-2.379, 2.289, 7.133], [-4.362, 0.229, 7.133]]}}], "notes_on_the_results": {"notes": ["some of the sheet's atoms lie about a bond's length from the contact's, so mixed states may lie in its gap"]}, "run_times": ["starting structure from the learned potential PET-MAD, 2 runs (103 to 119 atoms): 34 to 41 s each on 16 vCPUs (AMD EPYC).", "r²SCAN+rVV10 relaxation in our DFT code, 2 runs (103 to 119 atoms): 494 to 691 s each on 60 vCPUs (AMD EPYC, Intel Xeon).", "r²SCAN+rVV10 single point in our DFT code, 2 runs (103 to 119 atoms): 253 to 406 s each on 60 vCPUs (AMD EPYC).", "r²SCAN+rVV10 single points on the whole and its two parts in our DFT code, 2 runs (103 to 119 atoms): 103 to 286 s each on 60 vCPUs (AMD EPYC)."]}